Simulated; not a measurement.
{"formula": "Sr5Ca3", "space_group": "P4/mmm", "property": "Bader charges", "method": {"name": "r²SCAN, with Bader's analysis of the density", "program": "our DFT code", "known_error": "In our tests on over 100 crystals, our DFT code's and VASP's mean charges of an element differed by 0.01 e in the median, and by about 0.3 e at most, in perchlorates, where our DFT code's match a calculation with all the electrons."}, "notes": ["Sites are numbered by element in the order of the structure's list, and are given only where an element's atoms differ by 0.05 e or more.", "A Bader charge is not an oxidation state: in a salt it's usually smaller, and in an alloy it also counts how the atoms share the space.", "Our own script averages the atoms' charges, and gives any maximum of the density on a bond between two like atoms of a non-metal or metalloid to those atoms.", "Electrons between the atoms, as in an electride, count as an atom's unless the density has a maximum there."], "values": {"mean_charges_e": {"Sr": 0.55, "Ca": -0.92}, "charges_of_unlike_sites_e": {"Sr1": 0.8, "Sr2": 0.49, "Sr3": 0.48, "Ca1": -0.97, "Ca2": -0.89}, "mean_basin_volumes_Å3": {"Sr": 41.9, "Ca": 67.3}}, "structure": {"cell": {"a": 4.193, "c": 23.388}, "sites": [["Sr", "1a", 0, 0, 0], ["Sr", "2g", 0, 0, 0.2434], ["Sr", "2h", 0.5, 0.5, 0.3782], ["Ca", "1b", 0, 0, 0.5], ["Ca", "2h", 0.5, 0.5, 0.1213]], "relaxed_in": "r²SCAN", "starting_structure": "a calculated one from the Alexandria database"}, "ground_state": {"method": "r²SCAN", "program": "our DFT code", "energy_above_hull_meV_per_atom": 29, "magnetic_order": "none"}, "run_times": {"this_property": ["Our DFT code, r²SCAN single point with Bader charges (8 atoms, 288 k-points): 28 s on 4 vCPUs (AMD EPYC)."]}}